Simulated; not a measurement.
{"formula": "SrCaZnSbAs", "space_group": "Cmc2_1", "property": "Seebeck coefficient against doping and temperature", "of": {"carriers": "electrons"}, "method": {"name": "Boltzmann equation at a constant relaxation time, on r²SCAN's bands with spin–orbit coupling and without rVV10", "program": "The DFT code and BoltzTraP2 26.3.1", "known_error": "In our tests on 18 doped crystals with gaps under 1 eV in r²SCAN, it missed 76 measured coefficients by 24 μV/K in the median, and nine in ten by under 100. Our checks add no k-points between the lines that a note describes, so a value can occasionally be off by several times what they show, above all where many bands cross near an edge, as in a supercell."}, "notes": ["Each mass is that of one parabolic band with as many electrons and the same conductivity or Seebeck coefficient. Those are of the electrons alone, and count the undoped crystal's own among them.", "The values without an axis are for grains of all orientations side by side.", "While one sign of carrier conducts, the coefficient depends on how the relaxation time changes with energy, and not on its length. The second set of values has scattering in proportion to the density of states, which in doped crystals missed measurements by more, nearly always falling short, and sometimes had the wrong sign.", "Doping only moves the Fermi level in the static crystal's bands, which is crude at 10²¹ per cm³. Phonon drag and polarons are left out, and whether the crystal can be so doped or so heated isn't calculated.", "The remaining notes are on the crystal's structure and ground state.", "Without spin–orbit coupling, a narrow gap in r²SCAN+rVV10 of a compound of Sb, Te, Hg or Tl can be too wide as well as too narrow.", "With spin–orbit coupling a gap in r²SCAN+rVV10 is usually too narrow, so it needn't be nearer the real one than the gap without."], "caution": "Some of these results are doubtful; see the notes after them.", "values": {"net_doping_per_cm3": [1e+18, 1e+19, 1e+20, 1e+21], "seebeck_coefficient_microvolt_per_K": {"300 K": [-398, -208, -66, null], "600 K": [-487, -294, -123, null], "900 K": [-304, -346, -171, -78]}, "seebeck_coefficient_with_scattering_by_density_of_states_microvolt_per_K": {"300 K": [-352, -165, -38, null], "600 K": [-433, -243, -76, null], "900 K": [-207, -284, -108, 23]}, "seebeck_coefficient_by_axis_microvolt_per_K": {"a": {"300 K": [-398, -208, -66, null], "600 K": [-488, -294, -122, null], "900 K": [-383, -347, -168, -64]}, "b": {"300 K": [-397, -207, -63, null], "600 K": [-478, -288, -111, null], "900 K": [-83, -329, -160, -129]}, "c": {"300 K": [-402, -212, -70, null], "600 K": [-492, -302, -132, null], "900 K": [-170, -357, -188, -100]}}, "conductivity_over_relaxation_time_1e18_per_ohm_m_s": {"300 K": [0.084, 0.83, 7.6, null], "600 K": [0.079, 0.78, 7.2, null], "900 K": [0.12, 0.72, 6.7, 41]}, "conductivity_over_relaxation_time_by_axis_1e18_per_ohm_m_s": {"a": {"300 K": [0.19, 1.9, 17, null], "600 K": [0.18, 1.7, 16, null], "900 K": [0.24, 1.6, 15, 85]}, "b": {"300 K": [0.027, 0.26, 2.3, null], "600 K": [0.025, 0.24, 2.1, null], "900 K": [0.046, 0.22, 1.9, 11]}, "c": {"300 K": [0.036, 0.36, 3.5, null], "600 K": [0.035, 0.35, 3.4, null], "900 K": [0.066, 0.34, 3.3, 28]}}, "undoped_seebeck_coefficient_microvolt_per_K": {"300 K": 60, "600 K": -21, "900 K": -30}, "undoped_seebeck_coefficient_with_scattering_by_density_of_states_microvolt_per_K": {"300 K": 504, "600 K": 152, "900 K": 48}, "undoped_seebeck_coefficient_by_axis_microvolt_per_K": {"a": {"300 K": -192, "600 K": -198, "900 K": -178}, "b": {"300 K": 461, "600 K": 286, "900 K": 234}, "c": {"300 K": 472, "600 K": 225, "900 K": 157}}, "undoped_conductivity_over_relaxation_time_1e18_per_ohm_m_s": {"300 K": 5.2e-06, "600 K": 0.0065, "900 K": 0.094}, "undoped_conductivity_over_relaxation_time_by_axis_1e18_per_ohm_m_s": {"a": {"300 K": 9.6e-06, "600 K": 0.012, "900 K": 0.17}, "b": {"300 K": 2.5e-06, "600 K": 0.0033, "900 K": 0.049}, "c": {"300 K": 3.5e-06, "600 K": 0.0043, "900 K": 0.064}}, "undoped_carriers_of_each_sign_per_cm3": {"300 K": 29000000000000.0, "600 K": 4.2e+16, "900 K": 6.8e+17}, "fermi_level_above_the_conduction_band_bottom_eV": {"300 K": [-0.05, 0.01, 0.15, null], "600 K": [-0.17, -0.04, 0.13, null], "900 K": [-0.28, -0.12, 0.1, 0.47]}, "conductivity_mass_in_electron_masses": {"300 K": [0.34, 0.34, 0.37, null], "600 K": [0.36, 0.36, 0.39, null], "900 K": [0.39, 0.39, 0.42, 0.68]}, "seebeck_mass_in_electron_masses": {"300 K": [0.48, 0.48, 0.49, null], "600 K": [0.49, 0.49, 0.5, null], "900 K": [0.51, 0.51, 0.53, 0.9]}, "highest_power_factor_over_relaxation_time_1e10_W_per_m_K2_s": {"300 K": 4.1, "600 K": 12, "900 K": 25}, "doping_at_that_power_factor_per_cm3": {"300 K": 3e+19, "600 K": 1e+21, "900 K": 1e+21}, "seebeck_coefficient_at_that_power_factor_microvolt_per_K": {"300 K": -136, "600 K": -53, "900 K": -78}, "with_a_coefficient_of_at_least_100_microvolt_per_K": {"highest_power_factor_over_relaxation_time_1e10_W_per_m_K2_s": {"600 K": 11, "900 K": 21}, "doping_at_that_power_factor_per_cm3": {"600 K": 8e+19, "900 K": 4e+20}, "seebeck_coefficient_at_that_power_factor_microvolt_per_K": {"600 K": -140, "900 K": -101}}, "gap_of_these_bands_eV": 0.63}, "structure": {"cell": {"a": 4.406, "b": 17.424, "c": 6.981}, "sites": [["Sr", "4a", 0, 0.1928, 0], ["Ca", "4a", 0, 0.0167, 0.2731], ["Zn", "4a", 0, 0.4113, 0.1219], ["Sb", "4a", 0, 0.165, 0.516], ["As", "4a", 0, 0.4427, 0.4902]], "relaxed_in": "r²SCAN+rVV10", "starting_structure": "a calculated one from the Open Quantum Materials Database"}, "ground_state": {"method": "r²SCAN+rVV10", "program": "dft", "energy_above_hull_meV_per_atom": 0, "magnetic_order": "none"}, "notes_on_the_results": {"notes": ["The undoped crystal's own electrons and holes change the coefficient by 10 μV/K or more up to 10¹⁸ per cm³ at 900 K, and the second set's often at heavier doping and lower temperature too. Those values hang on the gap, and on giving electrons and holes the same relaxation time. r²SCAN usually makes a gap too narrow. HSE06 gives these bands a gap of 0.83 eV.", "The bands have a gap of 0.63 eV, against a gap of 0.76 eV without spin–orbit coupling.", "Within 0.3 eV of their bottom, the conduction bands have minima at the zone-boundary point k = (0, 1, 0) (one valley). Here k is in the reciprocal axes of the conventional cell. Valleys with a barrier of under 15 meV between them count as one. Where two bands cross, the interpolation can make the crossing look like a valley.", "The sums count the calculated bands' states within 1.2 eV of the band edges, with BoltzTraP2's limit on the Fermi function's argument (fd._FD_XMAX) set to 60. For the second set, our script finds the mean squared velocity at each energy in bins of 0.005 meV, on up to eight randomly shifted k-meshes.", "BoltzTraP2 interpolated the bands from 422 k-points that symmetry leaves distinct, and misses further points near the edges by about 1 meV. The crystal's lattice planes lie up to 8.7 Å apart, so each k-point near a band edge was put on a line of 12 across the zone, at right angles to those planes. As a check, the sums were repeated with lines of half as many, and with a Fourier series that is smoother from one line to the next, each time with other random shifts. That changes the given tables of Seebeck coefficients and conductivities by 2% or less, with a coefficient's size taken as at least 86 μV/K and at most 500.", "The undoped values hang on the gap, and the coefficient above all on the assumption that electrons and holes have the same relaxation time. At 600 and 900 K the two sets disagree even in its sign, so the bands alone don't settle it. At 300 and 600 K they hold only for a perfect crystal, since a real one's defects can outnumber so few carriers.", "A null Seebeck coefficient at one doping is where the Fermi level would lie over 0.5 eV beyond the gap, which wasn't calculated.", "The highest power factor is sought among the dopings of 10¹⁷ to 10²¹ per cm³ that give the coefficient the carriers' own sign, and leave the Fermi level within 0.5 eV of the gap. At 600 and 900 K it is still rising at one of those limits. At 600 and 900 K its coefficient is under 100 μV/K in size, so the carriers' own conduction of heat would leave a poor thermoelectric."]}, "run_times": {"this_property": ["r²SCAN single point, 2 runs (10 atoms): 15 s (40 k-points) and 28 s (162 k-points) on 4 vCPUs (AMD EPYC).", "r²SCAN single point with band energies (10 atoms, 120 k-points, bands at 119 k-points): 20 s on 16 vCPUs (AMD EPYC).", "r²SCAN single point with band energies, 2 runs (10 atoms, 120 k-points): 27 s (bands at 17 k-points) and 29 s (bands at 15 k-points) on 4 vCPUs (AMD EPYC).", "r²SCAN+SOC single point with band energies, 4 runs (10 atoms, 80 k-points): from 27 s (bands at 85 k-points) to 68 s (bands at 75 k-points) on 16 vCPUs, summing to 2.5 min.", "r²SCAN+SOC single point with band energies (10 atoms, 80 k-points, bands at 238 k-points): 5.2 min on 16 vCPUs (Intel Xeon).", "BoltzTraP2, band interpolation and Boltzmann transport, 3 runs (10 atoms, 14 bands): from 27 s (422 irreducible k-points) to 38 s (332 irreducible k-points) on 4 vCPUs (AMD EPYC), summing to 1.7 min.", "BoltzTraP2, band interpolation and search for valleys (10 atoms, 14 bands, 190 irreducible k-points): 6 s on 4 vCPUs (AMD EPYC).", "Together these used 2.4 vCPU-hours."]}}